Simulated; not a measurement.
{"formula": "Y2MgAu2", "space_group": "P4/mbm", "property": "plasma frequency and Fermi velocity", "method": {"name": "r²SCAN", "program": "The DFT code and BoltzTraP2 26.3.1", "known_error": "In our tests on 28 metals, its plasma frequencies missed the measured ones by 13% in the median and were mostly too high, most of all in the magnets Fe and FeSn, at 1.7 and 2.6 times the measured."}, "notes": ["BoltzTraP2 interpolated the bands from 588 irreducible k-points. The sums over the Fermi surface are at 300 K, without spin–orbit coupling. The plasma frequency is Drude's, unscreened. All electrons are taken to have one mean free path λ, which isn't calculated. Correlations that make electrons heavier are left out."], "structure": {"cell": {"a": 7.898, "c": 3.792}, "sites": [["Y", "4g", 0.1654, 0.6654, 0], ["Mg", "2b", 0, 0, 0.5], ["Au", "4h", 0.366, 0.866, 0.5]], "relaxed_in": "r²SCAN", "starting_structure": "a calculated one, made by putting other elements into a structure from the Materials Project or the Crystallography Open Database and relaxing it with the learned potential PET-OMat"}, "values": {"plasma_frequency_eV": 4.18, "rms_fermi_velocity_1e5_m_per_s": 4.1, "resistivity_times_mean_free_path_1e-16_ohm_m2": 13.1, "lowest_plasma_frequency_eV": 4.04, "highest_plasma_frequency_eV": 4.44, "resistivity_times_mean_free_path_along_best_axis_1e-16_ohm_m2": 9.73, "resistivity_times_mean_free_path_along_worst_axis_1e-16_ohm_m2": 15.8}, "ground_state": {"method": "r²SCAN", "program": "dft", "energy_above_hull_meV_per_atom": 18, "magnetic_order": "none"}, "notes_on_the_results": {"notes": ["The plasma frequency is 4.04 eV in the ab plane and 4.44 along c, with a root mean square of 4.18. On their own k-mesh, these sums have 0.94 states per eV and atom at the Fermi level.", "The resistivity times λ is 15.8 × 10⁻¹⁶ Ω m² in the ab plane and 9.73 along c, with a harmonic mean of 13.1."]}, "run_times": {"this_property": ["r²SCAN single point with band energies (10 atoms, 192 k-points, bands at 42 k-points): 20 s on 4 vCPUs (AMD EPYC).", "r²SCAN single point with band energies, 6 runs (10 atoms, 192 k-points): from 11 s (bands at 100 k-points) to 19 s (bands at 320 k-points) on 16 vCPUs (AMD EPYC), summing to 92 s.", "BoltzTraP2, band interpolation and Boltzmann transport, 4 runs (10 atoms): from 6 s (9 bands, 42 irreducible k-points) to 10 s (10 bands, 588 irreducible k-points) on 4 vCPUs (AMD EPYC), summing to 30 s.", "Together these used 28 vCPU-minutes."]}}